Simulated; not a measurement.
{"formula": "Ti3GaC2", "space_group": "P6_3/mmc", "property": "relaxed structure and formation energy", "method": {"name": "r²SCAN", "program": "dft", "known_error": "On alloys and other crystals with few anions or none in our tests, it missed measured formation enthalpies by 0.05 eV per atom and volumes by 1.5% on average. Its competing phases and elements may have used one too. Put on one zero, their energies agreed within 0.13 meV per atom in nine of ten, but about one magnetic run in fifty ended in another state."}, "notes": ["A learned potential took the relaxation's first steps, and DFT finished it. No distortion of lower symmetry was looked for, except any that an order of spins or orbitals brings, so the crystal may be unstable against one.", "The hull is built from a list of measured and predicted phases of these elements, in the same method. Most of those were relaxed by a learned potential and then loosely by DFT, which in a few left the potential's cell as it was.", "In our tests the cohesive energies of 22 transition metals missed by 0.4 eV per atom on average, and a compound carries its elements' errors in proportion.", "The states at the Fermi level are averaged over about 0.1 eV.", "A label such as Ti1 counts that element's sites, in the structure's order.", "The formation energy is relative to ω-Ti (lower in r²SCAN than its usual form), α-Ga and graphite.", "Our list of phases has no other structure of this formula, so none was compared."], "values": {"formation_energy_eV_per_atom": -0.925, "energy_above_hull_meV_per_atom": 0, "cohesive_energy_eV_per_atom": 6.28, "band_gap_eV": 0.0, "states_at_fermi_level_per_eV_per_atom": 0.28, "unenhanced_sommerfeld_coefficient_mJ_per_K2_per_mol_of_atoms": 0.66, "density_g_per_cm3": 5.26, "volume_Å3_per_atom": 12.48, "magnetic_order": "none", "dimensions_of_bonding": 3, "is_polar": false, "nearest_neighbours_Å": {"Ti–C": 2.07, "Ti–Ga": 2.83}, "neighbours": {"Ti1": "6 C at 2.20 Å and 12 Ti (6 at 2.96 and 6 at 3.08 Å) [TiC₆ octahedron]", "Ti2": "3 C at 2.07 Å, 3 Ga at 2.83 Å and 9 Ti (3 at 2.96 and 6 at 3.08 Å)", "Ga": "6 Ti at 2.83 Å and 6 Ga at 3.08 Å [anticuboctahedron]", "C": "6 Ti (3 at 2.07 and 3 at 2.20 Å) [CTi₆ octahedron, angles 88 to 96°]"}, "lowest_mixture_of_other_formulas": [{"formula": "Ti5Ga2C3", "space_group": "R-3m", "share_of_atoms": 0.556, "formation_energy_eV_per_atom": -0.896, "structure_is_by_analogy": true}, {"formula": "Ti4GaC3", "space_group": "P6_3/mmc", "share_of_atoms": 0.444, "formation_energy_eV_per_atom": -0.942, "structure_is_from": "the Materials Project"}], "energy_above_that_mixture_meV_per_atom": -9}, "structure": {"cell": {"a": 3.078, "c": 18.25}, "sites": [["Ti", "2a", 0, 0, 0], ["Ti", "4f", "1/3", "2/3", 0.1296], ["Ga", "2b", 0, 0, 0.25], ["C", "4f", "1/3", "2/3", 0.5709]], "relaxed_in": "r²SCAN", "before_relaxation": {"source": "a calculated one from the Materials Cloud three-dimensional crystals database, as copied in the data set Massive Atomic Diversity", "space_group": "P6_3/mmc", "cell": {"a": 3.055, "c": 18.132}, "sites": [["Ti", "2a", 0, 0, 0], ["Ti", "4f", "1/3", "2/3", 0.1293], ["Ga", "2b", 0, 0, 0.25], ["C", "4f", "1/3", "2/3", 0.5706]]}}, "notes_on_the_results": {"notes": ["Through its 6 C, Ti1 shares edges with 12 Ti, and corners with 6 Ti (Ti–C–Ti 175°). Through its 3 C, Ti2 shares edges with 3 Ti, and corners with 9 Ti (Ti–C–Ti 96 to 175°). That count leaves out Ga.", "The relaxed crystal is itself among the listed phases, one built by analogy with a form of Ti₃AlC₂.", "No lower state came from starting with parallel spins.", "Its electrons could fill whole bands, but these overlap the next by at least 1.92 eV."]}, "run_times": {"relaxation_and_ground_state": ["r²SCAN single point, 5 runs (12 atoms): from 6 s (288 k-points, light settings) to 16 s (288 k-points, spin-polarised, light settings) on 4 vCPUs, summing to 49 s.", "r²SCAN relaxation (12 atoms, 288 k-points, 5 steps): 11 s on 4 vCPUs (Intel Xeon 6975P-C).", "r²SCAN single point with band energies (12 atoms, 507 k-points, bands at 153 k-points): 19 s on 4 vCPUs (Intel Xeon 6975P-C).", "Together these used 5.3 vCPU-minutes."]}}